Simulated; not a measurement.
{"formula": "EuAt2", "space_group": "P-3m1", "property": "refractive index and optical absorption", "method": {"name": "r²SCAN+rVV10 by independent particles, moved to HSE06's gap, without excitons, local fields, phonons or spin–orbit coupling", "program": "dft", "known_error": "We have no test on magnets, and in our tests on 54 other crystals with direct gaps over 1.2 eV, it missed the refractive index measured below the gap by 3% on average."}, "notes": ["Spin–orbit coupling, which is left out, narrows the band gap by an estimated 0.25 eV, and may move the onsets by as much.", "The onsets share the error of HSE06's gap. In our tests on three rock-salt chalcogenides of divalent europium, HSE06's gap was 1 to 1.5 eV narrower than the measured one, and we have no test on its other compounds.", "The remaining notes are on the crystal's structure and ground state.", "Nearly all the compounds of At from which the hull is built are copies of like elements' compounds, so a missing competing phase is likelier than usual.", "r²SCAN puts Eu's filled 4f levels too high, which narrows the gap of a compound of divalent Eu or closes it, and its volume can be 5% too small. Spin–orbit coupling, left out unless a result names it, is strong in At. In our r²SCAN tests it raised four astatides' formation energies by 0.2 eV per At atom, lowered KAtF₄'s by as much, and narrowed the astatides' gaps by up to 0.9 eV.", "With spin–orbit coupling a gap in r²SCAN+rVV10 is usually too narrow, so it needn't be nearer the real one than the gap without.", "r²SCAN+rVV10 can choose the wrong magnetic order, or give one to a crystal that really has none."], "caution": "The crystal's structure or ground state is in some doubt; see the notes after the results.", "structure": {"cell": {"a": 4.7, "c": 7.25}, "sites": [["Eu", "1a", 0, 0, 0], ["At", "2d", "1/3", "2/3", 0.2664]], "relaxed_in": "r²SCAN+rVV10", "starting_structure": "a guess, made by putting other elements into another crystal's structure, with its cell estimated from like compounds, by learned potentials and a fit to DFT's volumes"}, "values": {"refractive_index_at_long_wavelengths": 2.01, "electronic_permittivity": 4.05, "refractive_index_at_589_nm": 2.1, "refractive_index_at_589_nm_by_polarisation": {"across c": 2.13, "along c": 2.04}, "birefringence_at_long_wavelengths": 0.054, "birefringence_at_589_nm": 0.089, "abbe_number": 13, "onset_of_direct_absorption_at_1_per_μm_eV": 3.0, "onset_above_band_gap_eV": 0.01, "onset_of_direct_absorption_at_10_per_μm_eV": 3.04, "direct_absorption_at_589_nm_per_μm": 0, "efficiency_of_an_ideal_solar_cell_0.5_μm_thick_by_direct_absorption_percent": 4.6}, "ground_state": {"method": "r²SCAN+rVV10", "program": "dft", "energy_above_hull_meV_per_atom": 0, "magnetic_order": "antiferromagnetic", "kind_of_order_is_decided_in_this_method": false}, "notes_on_the_results": {"notes": ["Every transition is moved up by 1.92 eV, which makes the least direct gap 3.00 eV, as in HSE06. That is also its band gap, to within 0.02 eV.", "The transition across r²SCAN+rVV10's least direct gap is weak: its Kane energy 2|p|²/m is 0.20 eV, as a mean over polarisations (0.30 across c and 0.00 along c). No transition at that point up to 3.0 eV higher has a mean Kane energy of 1 eV. But absorption is strong just above that gap, so the transition across the least direct gap doesn't describe the edge.", "The polarisations' onsets lie close together: their spread, from where one reaches 1 per μm to where all do, is 0.06 eV.", "Up to 10 eV, the mean ε₂, smoothed by 0.1 eV, has peaks of 1.4 at 3.2 eV and 7.3 at 8.2 eV.", "Sunlight (AM1.5G) offers 1.9 mA/cm² above the band gap of 2.99 eV, of which a film 500 nm thick on a mirror, with no reflection at its front, absorbs 1.9. With only the radiative loss of a perfect absorber with that gap, a film's efficiency would be 4.6%. That is as uncertain as the absorption near the edge.", "The shift exceeds the gap that it corrects, so the strength of the absorption near the edge is uncertain. Where that absorption is strong, the index is uncertain too, even at long wavelengths. In a magnet one shift for all transitions is crude, and those within an ion's own shell, which colour many such crystals, are missing. Local fields would lower the index and the absorption most for light polarised perpendicular to its layers. In our tests on four layered semiconductors, that index less the one within the layers was 0.2 to 0.6 too high, so a large birefringence may be half the real one, and a small one many times too small or of the wrong sign. If p, d or f levels of At form a band edge, spin–orbit coupling mixes them, which can brighten a weak or forbidden transition, though not one that parity forbids. r²SCAN+rVV10 misplaces the f levels of Eu, so the transitions from or to them are unreliable.", "The remaining notes are on the crystal's structure and ground state.", "The magnetic order is undecided, since the lowest states are too close to rank with confidence.", "The gap depends on the order: in r²SCAN+rVV10 and on the same k-points, another state, with a net moment of 7.0 μB per formula unit, has a gap that is 0.08 eV narrower.", "At its size, the gap in r²SCAN+rVV10 is typically 20 to 40% too narrow, by our tests, and can be under half the real one."]}, "run_times": {"this_property": ["HSE06 single point with band energies (6 atoms, 36 k-points, bands at 4 k-points, spin-polarised): 37 s on 16 vCPUs (AMD EPYC).", "r²SCAN+rVV10 single point with independent-particle optics, 2 runs (6 atoms, 192 k-points, spin-polarised): 54 s (1 k-point for the optics, 36 empty bands) and 13 min (70 empty bands, k·p interpolation between the k-points) on 4 vCPUs (AMD EPYC).", "Together these used 66 vCPU-minutes."]}}